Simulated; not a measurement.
{"formula": "NaSnS2", "space_group": "R-3m", "property": "orbital make-up of the electronic states", "method": {"name": "r²SCAN, with Löwdin's projections of the states", "program": "our DFT code", "known_error": "In our tests on 61 crystals, our DFT code and VASP agreed within 0.05 eV on a centre and 1 point on a share nine times in ten, but another choice of orbitals often changes a share by 10 to 60% of itself, and typically moves a centre by 0.1 eV, or by 0.3 for an early metal's d and 0.7 for a metal's p."}, "notes": ["Our DFT code projects the states on free atoms' orbitals, made orthogonal by Löwdin's method, and our own script averages over energy, so counts and shares are approximate.", "A shell's centre is the mean energy of the middle 80% of its filled states, over all its element's atoms, and its marks are the means around their 10% and 90% points. Its count includes its share of the bonds, so a formally empty shell has one too.", "Energies are from the Fermi level, and states are counted down to −17 eV. A shell may have gaps between its marks, so its centre is a mean and needn't be a level. Weight in a distant band can pull a mark far out, and the centre too.", "Densities of states are of both spins, and are converged to about 5%, except beside narrow peaks and in dips. Those at the Fermi level are averaged over about 0.1 eV, so beside a steep edge they take in its tail.", "The rest of the states lies in shells that aren't named, such as most elements' outer s, or in no orbital, as between the atoms. Most metals' empty p shells aren't projected on, so their neighbours' counts and shares take in part of that weight.", "These states are calculated without spin–orbit coupling, which would split Sn 5p."], "values": {"filled_shells": {"Sn 5s": {"electrons_per_atom": 1.6, "centre_eV": -6.53, "lower_mark_eV": -11.5, "upper_mark_eV": -0.3}, "Sn 5p": {"electrons_per_atom": 1.8, "centre_eV": null, "lower_mark_eV": null, "upper_mark_eV": -3.3}, "S 3p": {"electrons_per_atom": 4.8, "centre_eV": -3.44, "lower_mark_eV": -6.1, "upper_mark_eV": -1.9}}, "states_at_the_fermi_level_per_eV_per_atom": 0.58, "mean_states_per_eV_per_atom_in_ranges_from_the_fermi_level": {"−1.5 to 0 eV": 0.17, "−0.3 to 0 eV": 0.45, "0 to 0.3 eV": 0.57, "0 to 1.5 eV": 0.17}, "shares_at_the_fermi_level_percent": {"S 3p": 58, "Sn 5s": 34, "Sn 5p": 1, "the rest": 7}, "states_at_the_fermi_level_per_eV_per_atom_of_its_element": {"Sn 5s": 0.79, "Sn 5p": 0.029, "S 3p": 0.67}}, "structure": {"cell": {"a": 3.872, "c": 20.317}, "sites": [["Na", "3a", 0, 0, 0], ["Sn", "3b", 0, 0, 0.5], ["S", "6c", 0, 0, 0.2435]], "relaxed_in": "r²SCAN", "starting_structure": "a calculated one from the Materials Project"}, "ground_state": {"method": "r²SCAN", "program": "our DFT code", "energy_above_hull_meV_per_atom": 90, "magnetic_order": "none"}, "notes_on_the_results": {"notes": ["Part of Sn 5p lies far down, among the s bands, which pull its lower mark down to −13.7 eV, and can pull its centre too, which comes out at −6.22 eV, so neither is given as a value.", "Within 1.5 eV of the Fermi level the density of states, per eV and atom and averaged over about 0.1 eV, is highest (0.60) at +0.05 eV. It stays above half of that from −0.33 to +0.42 eV. Within 1.5 eV of the Fermi level it is lowest (0.000) at +1.25 eV."]}, "run_times": {"this_property": ["Our DFT code, r²SCAN single point with density of states (4 atoms, 11×11×11 k-mesh, 20×20×20 k-mesh for the density of states): 12 s on 16 vCPUs (AMD EPYC)."]}}